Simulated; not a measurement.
{"formula": "ScCo2", "space_group": "Fd-3m", "property": "surface energy and work function", "of": {"face": "(1 1 1)", "termination": "half a plane of Co, with Sc at 0.50 Å beneath it as cut"}, "method": {"name": "r²SCAN on a slab", "program": "dft", "known_error": "In our r²SCAN tests on four faces of Fe and Ni, work functions were 0.25 to 1.0 eV too low, and Fe's mean surface energy matched measurement; other magnets' are untested."}, "notes": ["The slab was started in the crystal's magnetic order, and no other was tried at the face.", "The surface stress is rough: in our test on one face of a metal, it went from 0.8 to 1.9 N/m with the mesh and the thickness.", "The moments are sizes, for each element's outermost atoms, however deep those lie. Each is within a sphere whose radius is about 0.4 of its atom's shortest bond, so a change in that bond at the face changes the value by that alone.", "The cut leaves half of one plane on each side, and a face that ends in a whole plane can have very different values.", "The cut breaks 43.7 Sc–Co (2.86 Å), 14.6 Co–Co (2.44 Å) and 14.6 Sc–Sc (2.99 Å) bonds per nm², for the two new faces together.", "The slab is bare and stoichiometric. A learned potential (PET-OMat) chose its cut and starting positions, from which r²SCAN relaxed it. A reconstruction may have been missed, and no other thickness was tried.", "The remaining notes are on the crystal's structure and ground state.", "r²SCAN can give a metal moments that are too large, or that the real one lacks, and can choose the wrong order."], "values": {"surface_energy_J_per_m2": 2.01, "work_function_eV": 2.99, "tensile_surface_stress_averaged_over_directions_N_per_m": 2.5, "outer_atoms_move_out_from_slab_middle_A": {"Co": -0.22}, "moment_within_spheres_of_topmost_atoms_μB": {"Co": 1.94, "Sc": 0.45}, "their_moment_within_spheres_in_the_crystal_μB": {"Co": 1.53, "Sc": 0.43}}, "structure": {"origin_choice": 2, "cell": {"a": 6.897}, "sites": [["Sc", "8a", 0.125, 0.125, 0.125], ["Co", "16d", 0.5, 0.5, 0.5]], "relaxed_in": "r²SCAN", "starting_structure": "a measured one from the Crystallography Open Database", "slab": {"atoms": 36, "thickness_A": 11.9, "surface_cell": {"a": 4.88, "b": 8.45, "gamma": 90.0}}}, "ground_state": {"method": "r²SCAN", "program": "dft", "energy_above_hull_meV_per_atom": 0, "magnetic_order": "ferromagnetic"}, "notes_on_the_results": {"notes": ["Another cut of this face gives 2.05 J/m², as the mean of its two sides."]}, "run_times": {"this_property": ["The learned potential PET-OMat, first guess at the structure, which DFT may not use (6 atoms): 7 s on 4 vCPUs (Intel Xeon).", "The learned potential PET-OMat, screening and relaxations of candidate slabs, 3 runs (at most 96 atoms): from 32 s (1 face) to 98 s (7 faces) on 16 vCPUs (Intel Xeon), summing to 3.0 min.", "r²SCAN relaxation in a fixed cell (18 atoms, 64 k-points, spin-polarised, cell with vacuum, 4 steps): 3.1 min on 4 vCPUs (Intel Xeon Platinum 8488C).", "r²SCAN relaxation in a fixed cell, 6 runs (spin-polarised, cell with vacuum): from 66 s (18 atoms, 64 k-points, 5 steps) to 10 min (60 atoms, 24 k-points, 6 steps) on 16 vCPUs, summing to 25 min.", "r²SCAN relaxation in a fixed cell (30 atoms, 48 k-points, spin-polarised, cell with vacuum, 6 steps): 8 s on one H100 GPU.", "r²SCAN single point, 4 runs (spin-polarised): from 87 s (18 atoms, 144 k-points, cell with vacuum) to 9.1 min (6 atoms, 2,592 k-points) on 4 vCPUs, summing to 14 min.", "r²SCAN single point, 10 runs (spin-polarised): from 39 s (12 atoms, 1,216 k-points) to 10 min (60 atoms, 48 k-points, cell with vacuum) on 16 vCPUs, summing to 30 min.", "r²SCAN single point (30 atoms, 96 k-points, spin-polarised, cell with vacuum): 7 s on one H100 GPU.", "Together these used 17 vCPU-hours and 15 s of an H100.", "These runs were for 8 cuts of its faces together."]}}